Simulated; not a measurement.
{"formula": "Rb2ZnSeS", "space_group": "P2_1/m", "property": "effective masses", "method": {"name": "r²SCAN+rVV10 without spin–orbit coupling or phonons, as the bare bands' conductivity masses, averaged over each edge's carriers at 300 K", "program": "The DFT code and BoltzTraP2 26.3.1", "known_error": "In our tests against HSE06 with spin–orbit coupling, r²SCAN's mean masses were 8% off for the electrons of 12 semiconductors and 13% off for the holes of nine, which were mostly too light."}, "notes": ["A carrier's mass is the harmonic mean over directions.", "The distance to the next band is the least at one k-point, among the states within 0.1 eV of the edge.", "Values are capped at 50 mₑ. A heavier mass is only rough, and the interpolation's noise can make it far too light.", "The remaining notes are on the crystal's structure and ground state.", "The gap in r²SCAN+rVV10 is typically 20 to 30% too narrow, by our tests."], "values": {"electron_mass_mₑ": 0.3, "electron_masses_by_direction_mₑ": {"along b": 0.21, "normal to the bc plane": 0.33, "along c": 0.46}, "electron_density_of_states_mass_mₑ": 0.31, "effective_density_of_conduction_states_at_300_K_per_cm3": 4.2e+18, "conduction_bottom_at": "Γ", "distance_to_the_next_conduction_band_eV": 0.79, "hole_mass_mₑ": 1.2, "hole_masses_by_direction_mₑ": {"along b": 0.41, "along c": 8.1, "normal to the bc plane": "over 50"}, "hole_density_of_states_mass_mₑ": 3.6, "effective_density_of_valence_states_at_300_K_per_cm3": 1.7e+20, "valence_top_at": "Γ", "distance_to_the_next_valence_band_eV": 0.01}, "structure": {"cell": {"a": 7.759, "b": 4.127, "c": 10.572, "beta": 107.4}, "sites": [["Rb", "2e", 0.1736, 0.25, 0.3989], ["Rb", "2e", 0.2154, 0.25, 0.9477], ["Zn", "2e", 0.4955, 0.25, 0.7347], ["Se", "2e", 0.6855, 0.25, 0.3114], ["S", "2e", 0.7876, 0.25, 0.8209]], "relaxed_in": "r²SCAN+rVV10", "starting_structure": "a calculated one from the Alexandria database"}, "ground_state": {"method": "r²SCAN+rVV10", "program": "dft", "energy_above_hull_meV_per_atom": 109, "magnetic_order": "none"}, "notes_on_the_results": {"notes": ["Holes, whose edge lies at Γ: 0.41 mₑ along b, 8.13 along c and 410 normal to the bc plane, with a harmonic mean of 1.18. Their density-of-states mass, with all bands and valleys, is 3.57 mₑ. At the edge's own wavevector, the next band lies 0.12 eV lower. Among the states within 0.1 eV of the edge, that vertical distance falls to about 0.01 eV."]}, "run_times": {"this_property": ["r²SCAN+rVV10 single point with band energies, 6 runs (10 atoms, 30 k-points): from 10 s (bands at 52 k-points) to 18 s (bands at 320 k-points) on 16 vCPUs (Intel Xeon), summing to 85 s.", "BoltzTraP2, band interpolation and Boltzmann transport (10 atoms, 3 bands, 661 irreducible k-points): 18 s on 4 vCPUs (AMD EPYC).", "Together these used 24 vCPU-minutes."]}}